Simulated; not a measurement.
{"formula": "AlSnSe", "space_group": "R-3m", "property": "Seebeck coefficient against doping and temperature", "of": {"carriers": "electrons"}, "method": {"name": "Boltzmann equation at a constant relaxation time, on r²SCAN's bands with spin–orbit coupling and without rVV10", "program": "The DFT code and BoltzTraP2 26.3.1", "known_error": "In our tests on six undoped semimetals at 300 K, it had the wrong sign in four, and missed the measured coefficients by 9 to 177 μV/K. In later tests with the DFT code on ScAs and WSi₂, whose bands overlap by over 1 eV, it had the right signs, and missed their small coefficients by up to 7 μV/K. Our only test on a doped crystal whose bands overlap by over 0.1 eV in r²SCAN was Cu₃SbSe₄, which is really a semiconductor, and there it missed measured coefficients by up to 340 μV/K. Our checks add no k-points between the lines that a note describes, so a value can occasionally be off by several times what they show, above all where many bands cross near an edge, as in a supercell."}, "notes": ["Each mass is that of one parabolic band with as many electrons and the same conductivity or Seebeck coefficient. Those are of the electrons alone, and count the undoped crystal's own among them.", "The values without an axis are for grains of all orientations side by side.", "While one sign of carrier conducts, the coefficient depends on how the relaxation time changes with energy, and not on its length. The second set of values has scattering in proportion to the density of states, which in doped crystals missed measurements by more, nearly always falling short, and sometimes had the wrong sign. Among undoped semimetals it had the measured sign in CoSi, NbP, NbAs, TaAs and ScAs, but on r²SCAN's bands not in Fe₂VAl.", "Doping only moves the Fermi level in the static crystal's bands, which is crude at 10²¹ per cm³. Phonon drag and polarons are left out, and whether the crystal can be so doped or so heated isn't calculated."], "caution": "Some of these results are doubtful; see the notes after them.", "structure": {"cell": {"a": 4.075, "c": 35.16}, "sites": [["Al", "6c", 0, 0, 0.2602], ["Sn", "6c", 0, 0, 0.1855], ["Se", "6c", 0, 0, 0.3795]], "relaxed_in": "r²SCAN+rVV10", "starting_structure": "a guess, made by putting other elements into a structure that a learned potential had relaxed, and scaling its cell"}, "values": {"net_doping_per_cm3": [1e+18, 1e+19, 1e+20, 1e+21], "seebeck_coefficient_microvolt_per_K": {"300 K": [2, 2, -2, -40], "600 K": [-21, -21, -25, -55], "900 K": [-36, -36, -40, -65]}, "seebeck_coefficient_with_scattering_by_density_of_states_microvolt_per_K": {"300 K": [38, 37, 27, -23], "600 K": [43, 43, 38, -16], "900 K": [47, 46, 43, 3]}, "seebeck_coefficient_by_axis_microvolt_per_K": {"a": {"300 K": [5, 4, -1, -40], "600 K": [-17, -18, -22, -53], "900 K": [-31, -32, -36, -61]}, "c": {"300 K": [-27, -26, -22, -50], "600 K": [-72, -72, -71, -82], "900 K": [-108, -108, -108, -104]}}, "conductivity_over_relaxation_time_1e18_per_ohm_m_s": {"300 K": [57, 57, 57, 83], "600 K": [63, 63, 64, 88], "900 K": [68, 68, 69, 92]}, "conductivity_over_relaxation_time_by_axis_1e18_per_ohm_m_s": {"a": {"300 K": [80, 80, 79, 120], "600 K": [88, 88, 89, 120], "900 K": [95, 95, 97, 130]}, "c": {"300 K": [12, 12, 13, 19], "600 K": [12, 12, 13, 21], "900 K": [12, 12, 13, 23]}}, "undoped_seebeck_coefficient_microvolt_per_K": {"300 K": 2, "600 K": -21, "900 K": -36}, "undoped_seebeck_coefficient_with_scattering_by_density_of_states_microvolt_per_K": {"300 K": 38, "600 K": 43, "900 K": 47}, "undoped_seebeck_coefficient_by_axis_microvolt_per_K": {"a": {"300 K": 5, "600 K": -17, "900 K": -31}, "c": {"300 K": -27, "600 K": -72, "900 K": -108}}, "undoped_conductivity_over_relaxation_time_1e18_per_ohm_m_s": {"300 K": 57, "600 K": 63, "900 K": 68}, "undoped_conductivity_over_relaxation_time_by_axis_1e18_per_ohm_m_s": {"a": {"300 K": 80, "600 K": 88, "900 K": 95}, "c": {"300 K": 12, "600 K": 12, "900 K": 12}}, "undoped_carriers_of_each_sign_per_cm3": {"300 K": 2.6e+20, "600 K": 3.2e+20, "900 K": 4.1e+20}, "fermi_level_above_the_conduction_band_bottom_eV": {"300 K": [0.08, 0.08, 0.1, 0.21], "600 K": [0.07, 0.07, 0.09, 0.2], "900 K": [0.06, 0.06, 0.07, 0.19]}, "conductivity_mass_in_electron_masses": {"300 K": [0.41, 0.41, 0.41, 0.37], "600 K": [0.4, 0.4, 0.4, 0.4], "900 K": [0.42, 0.42, 0.42, 0.44]}, "seebeck_mass_in_electron_masses": {"300 K": [1.9, 1.9, 2.0, 2.0], "600 K": [1.9, 1.9, 1.9, 1.8], "900 K": [1.8, 1.8, 1.8, 1.7]}, "highest_power_factor_over_relaxation_time_1e10_W_per_m_K2_s": {"300 K": 14, "600 K": 27, "900 K": 38}, "doping_at_that_power_factor_per_cm3": {"300 K": 1e+21, "600 K": 1e+21, "900 K": 1e+21}, "seebeck_coefficient_at_that_power_factor_microvolt_per_K": {"300 K": -40, "600 K": -55, "900 K": -65}, "overlap_of_these_bands_eV": 0.22}, "ground_state": {"method": "r²SCAN+rVV10", "program": "dft", "energy_above_hull_meV_per_atom": 169, "magnetic_order": "none"}, "notes_on_the_results": {"notes": ["The undoped crystal's own electrons and holes change the coefficient by 10 μV/K or more up to 10²¹ per cm³ at 300 K, up to 10²¹ at 600 K and up to 10²¹ at 900 K, and the second set's often at heavier doping and lower temperature too. Those values, of which some even have their sign reversed, hang on the overlap, and on giving electrons and holes the same relaxation time. r²SCAN can close a real gap. HSE06 gives these bands no gap.", "The bands have an overlap of 0.22 eV, against an overlap of 0.40 eV without spin–orbit coupling. A narrow gap or an overlap can change much with the method, and these results with it.", "Within 0.3 eV of their bottom, the conduction bands have minima at a point near k = (0, 0.46, 0.43) (6 valleys), at a point near k = (0.06, 0.06, 1.5) (6 valleys, 0.12 eV higher), at the zone-boundary point k = (0, 0.5, 1) (3 valleys, 0.20 eV higher) and at a point near k = (0.04, 0, 1.45) (one valley, 0.28 eV higher). Here k is in the reciprocal axes of the conventional cell. Valleys with a barrier of under 15 meV between them count as one. Where two bands cross, the interpolation can make the crossing look like a valley.", "The sums count the calculated bands' states within 1.2 eV of the band edges, with BoltzTraP2's limit on the Fermi function's argument (fd._FD_XMAX) set to 60. For the second set, our script finds the mean squared velocity at each energy in bins of 0.005 meV, on up to eight randomly shifted k-meshes.", "BoltzTraP2 interpolated the bands from 2,073 k-points that symmetry leaves distinct, and misses further points near the edges by about 1 meV. The crystal's lattice planes lie up to 11.7 Å apart, so each k-point near a band edge was put on a line of 16 across the zone, at right angles to those planes. As a check, the sums were repeated with lines of half as many, and with a Fourier series that is smoother from one line to the next, and on a coarser mesh of the interpolated bands, each time with other random shifts. That changes the given tables of Seebeck coefficients and conductivities by 2% or less, with a coefficient's size taken as at least 86 μV/K and at most 500.", "If the real crystal has a gap, even HSE06 may leave it too narrow or closed, since the structure was relaxed without one, which can move the bonds that set it.", "The undoped values hang on the overlap, and the coefficient above all on the assumption that electrons and holes have the same relaxation time. At 600 and 900 K the two sets disagree even in its sign, so the bands alone don't settle it.", "The highest power factor is sought among the dopings of 10¹⁷ to 10²¹ per cm³ that give the coefficient the carriers' own sign, and leave the Fermi level within 0.5 eV of the overlap. At 300, 600 and 900 K it is still rising at one of those limits. At 300, 600 and 900 K its coefficient is under 100 μV/K in size, so the carriers' own conduction of heat would leave a poor thermoelectric.", "The remaining notes are on the crystal's structure and ground state.", "The crystal's relaxation moved far from the starting structure."]}, "run_times": {"this_property": ["r²SCAN single point, 2 runs (6 atoms): 5 s (64 k-points) and 14 s (675 k-points) on 4 vCPUs (Intel Xeon).", "r²SCAN single point with band energies, 3 runs (6 atoms, 338 k-points): from 10 s (bands at 28 k-points) to 23 s (bands at 140 k-points) on 4 vCPUs (Intel Xeon), summing to 45 s.", "r²SCAN single point with band energies (6 atoms, 338 k-points, bands at 497 k-points): 9 s on 16 vCPUs (AMD EPYC).", "r²SCAN+SOC single point with band energies, 4 runs (6 atoms, 392 k-points): from 9 s (bands at 153 k-points) to 33 s (bands at 254 k-points) on 16 vCPUs, summing to 74 s.", "r²SCAN+SOC single point with band energies, 6 runs (6 atoms, 392 k-points): from 2.6 min (bands at 234 k-points) to 6.1 min (bands at 233 k-points) on 4 vCPUs (Intel Xeon), summing to 22 min.", "BoltzTraP2, band interpolation and Boltzmann transport, 4 runs (6 atoms, 5 bands): from 71 s to 2.4 min (both of those: 2,073 irreducible k-points) on 4 vCPUs (AMD EPYC), summing to 7.0 min.", "BoltzTraP2, band interpolation and search for valleys (6 atoms, 5 bands, 677 irreducible k-points): 31 s on 4 vCPUs (Intel Xeon).", "Together these used 2.4 vCPU-hours."]}}